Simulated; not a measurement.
{"formula": "Pd2AgBi", "space_group": "P4/mmm", "property": "electric field gradients and quadrupole couplings", "method": {"name": "r²SCAN", "program": "our DFT code", "known_error": "In our tests on 74 crystals, 83 quadrupole couplings of various elements lay typically 10% from the measured ones, and within 25% four times in five, though small ones can be far off."}, "notes": ["The gradients are for atoms at rest. Vzz is the tensor's principal value of largest size. A coupling is the size of eQVzz/h, for the isotope's tabulated quadrupole moment Q (Stone, IAEA, INDC(NDS)-0833, 2021, and for Bi arXiv:2503.19488). The gradients are calculated with harder PAW data than usual, which can change the gradients at elements other than Bi by about a tenth.", "Spin–orbit coupling is left out, which can move the gradients at and beside Bi. In our tests it moved some heavy elements' by next to nothing, and Bi's in Bi₂Se₃ by over half.", "The gradient at Pd is what is left of large parts that cancel. In our repeats of gradients over 0.3 × 10²¹ V/m² that passed our other checks, our DFT code's and VASP's sizes differed by over a quarter at 3 of 36 sites of Pd and 12 of 55 of Pt."], "caution": "Some of these results are doubtful; see the notes after them.", "values": {"sites": {"Pd": {"Vzz_1e21_V_per_m2": -1.46, "asymmetry": 0.0, "isotope": "105Pd", "quadrupole_coupling_size_MHz": 23.2, "highest_NQR_line_MHz": 6.97}, "Ag": {"Vzz_1e21_V_per_m2": 3.61, "asymmetry": 0.0}, "Bi": {"Vzz_1e21_V_per_m2": -2.05, "asymmetry": 0.0, "Vzz_axis": "along c (towards a neighbouring Ag)", "isotope": "209Bi", "quadrupole_coupling_size_MHz": 21.0, "highest_NQR_line_MHz": 3.49}}}, "structure": {"cell": {"a": 3.479, "c": 6.069}, "sites": [["Pd", "2g", 0, 0, 0.2395], ["Ag", "1c", 0.5, 0.5, 0], ["Bi", "1d", 0.5, 0.5, 0.5]], "relaxed_in": "r²SCAN", "starting_structure": "a calculated one from the Alexandria database"}, "ground_state": {"method": "r²SCAN", "program": "our DFT code", "energy_above_hull_meV_per_atom": 71, "magnetic_order": "none"}, "notes_on_the_results": {"notes": ["By Löwdin's projections, Bi's p orbital along the axis of Vzz holds 1.09 electrons, and the two across it 1.01 each on average. These counts move charge from anions to cations, so they compare only between sites with like neighbours, and to about 0.03 electron. In our tests an imbalance of under 0.2 electron followed the gradient poorly.", "At Pd and Ag, a coarser mesh of k-points may change the gradient by up to a quarter, or by 0.04 × 10²¹ V/m² where it is small.", "The remaining notes are on the crystal's structure and ground state.", "Another structure of this formula, one from the Materials Project in space group Fm-3m, lies 55 meV per atom below the crystal."]}, "run_times": {"this_property": ["Our DFT code, r²SCAN single point with electric field gradients (4 atoms, 13,312 k-points, 800 eV cutoff): 19 s on 16 vCPUs (AMD EPYC).", "Our DFT code, r²SCAN single point with electric field gradients (4 atoms, 5,202 k-points, 800 eV cutoff): 68 s on 4 vCPUs (Intel Xeon).", "Our DFT code, r²SCAN single point (4 atoms, 2,800 k-points): 30 s on 4 vCPUs (Intel Xeon).", "Together these used 12 vCPU-minutes."]}}